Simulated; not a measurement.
{"formula": "Y3Al5O12", "space_group": "Ia-3d", "property": "the optical frequencies, with the atoms that move in each", "method": {"name": "lattice dynamics at Γ, starting from the crystal as relaxed in r²SCANh", "program": "our DFT code", "run_in": "r²SCANh", "as_run": ["Our DFT code calculated the vibrations at Γ by perturbation theory in r²SCANh, for the relaxed crystal. The force constants come from a coarser k-mesh than usual, and are corrected by the change that r²SCAN shows between the two."], "in_general": "The harmonic frequencies at the zone centre of the primitive cell are calculated in the ground state's own method and magnetic order, for a metal or an insulator. They leave out the longitudinal shift, anharmonicity and the rest of the zone, so they can't show that a crystal is stable. Against 15 or more crystals' measurements, r²SCAN's and HSE06's highest frequency was typically 2 or 3% off, more if soft. Our DFT code gives the force constants, or VASP the forces on displaced atoms, from which our own scripts take them. The scripts impose the crystal's symmetry and the acoustic sum rule, and find the modes."}, "notes": ["Our DFT code calculated the vibrations at Γ by perturbation theory in r²SCANh, for the relaxed crystal. The force constants come from a coarser k-mesh than usual, and are corrected by the change that r²SCAN shows between the two."], "structure": {"cell": {"a": 11.984}, "sites": [["Y", "24c", 0.125, 0, 0.25], ["Al", "16a", 0, 0, 0], ["Al", "24d", 0.375, 0, 0.25], ["O", "96h", 0.0307, 0.0504, 0.649]], "relaxed_in": "r²SCANh", "starting_structure": "a measured one from the Crystallography Open Database"}, "values": {"lowest_optical_vibration_at_Γ_in_cm⁻¹": 122, "highest_vibration_at_Γ_without_the_longitudinal_shift_in_cm⁻¹": 877}, "notes_on_the_results": {"notes": ["Optical vibrations at Γ in cm⁻¹, each with the element that has the largest share of its kinetic energy: 122 (×3, 83% Y), 134 (×3, 89% Y), 142 (×3, 93% Y), 143 (×3, 94% Y), 149 (×3, 92% Y), 163 (×3, 64% Y), 163 (×2, 68% Y), 169 (50% Y), 177 (76% Y), 179 (×3, 37% Al), 189 (×3, 71% Y), 218 (×3, 74% Y), 219 (×2, 63% Y), 220 (×3, 38% Al), 222 (×3, 44% Y), 226 (×3, 45% Al), 244 (×3, 49% O), 261 (×2, 39% Al), 263 (×3, 62% O), 263 (×3, 45% Y), 264 (60% O), 283 (×3, 65% Al), 286 (×3, 51% O), 292 (×3, 63% O), 296 (×3, 81% O), 305 (×3, 91% O), 313 (×3, 72% O), 315 (×2, 100% O), 321 (55% O), 331 (×3, 48% Al), 335 (×3, 55% O), 336 (85% O), 340 (×2, 75% O), 340 (×2, 55% Al), 357 (×3, 65% O), 370 (×3, 86% O), 371 (×2, 89% O), 372 (100% O), 373 (×3, 55% O), 376 (×3, 66% O), 382 (×3, 77% O), 392 (×3, 93% O), 392 (×3, 75% O), 396 (85% O), 399 (×3, 62% O), 404 (×2, 82% O), 406 (53% Al), 410 (×3, 93% O), 417 (×3, 80% O), 432 (63% O), 438 (×3, 55% O), 438 (×3, 63% O), 439 (×2, 62% O), 443 (×3, 70% O), 449 (65% O), 450 (×2, 54% O), 455 (×3, 92% O), 458 (×3, 74% Al), 474 (81% Al), 476 (×3, 73% O), 476 (×3, 65% Al), 477 (×3, 93% O), 518 (×3, 54% Al), 518 (×3, 89% O), 522 (68% O), 527 (×2, 89% O), 531 (×2, 83% O), 542 (×2, 82% O), 543 (×3, 93% O), 550 (×3, 96% O), 566 (100% O), 571 (×3, 64% O), 577 (×3, 73% O), 586 (×3, 73% O), 605 (×3, 82% O), 621 (×2, 77% O), 653 (74% O), 692 (×3, 65% O), 704 (×3, 66% O), 705 (×3, 65% O), 709 (×3, 73% O), 721 (×2, 100% O), 732 (×3, 59% O), 735 (×3, 65% O), 737 (×3, 92% O), 763 (×3, 69% O), 763 (×2, 66% O), 767 (×2, 77% O), 768 (99% O), 768 (×2, 54% O), 793 (100% O), 793 (×3, 82% O), 799 (×3, 65% O), 803 (×3, 78% O), 856 (68% O), 871 (×3, 67% O), 877 (59% O). In a polar crystal these are the transverse frequencies.", "Each element's frequency in cm⁻¹, if one of its atoms moved in every primitive cell, all in step, with the other atoms held, as a root mean square over sites and directions: Y 220, Al 498 and O 524. The root mean square of all the frequencies at Γ, with the three acoustic ones as zero, is 483 cm⁻¹."]}, "run_times": {"this_calculation": ["Our DFT code, r²SCANh DFPT Γ-point phonons with their ground state (80 atoms, 2×2×2 k-mesh): 91 min on 32 vCPUs (AMD EPYC).", "Our DFT code, r²SCAN DFPT Γ-point phonons with their ground state, 2 runs (80 atoms): 45 s (2×2×2 k-mesh) and 4.9 min (3×3×3 k-mesh) on 16 vCPUs.", "Together these used 50 vCPU-hours."]}}